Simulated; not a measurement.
{"formula": "Ag2Mo2O7", "space_group": "P2_1/c", "property": "orbital make-up of the electronic states", "method": {"name": "r²SCAN, with Löwdin's projections of the states", "program": "our DFT code", "known_error": "In our tests on 61 crystals, our DFT code and VASP agreed within 0.05 eV on a centre and 1 point on a share nine times in ten, but another choice of orbitals often changes a share by 10 to 60% of itself, and typically moves a centre by 0.1 eV, or by 0.3 for an early metal's d and 0.7 for a metal's p."}, "notes": ["Our DFT code projects the states on free atoms' orbitals, made orthogonal by Löwdin's method, and our own script averages over energy, so counts and shares are approximate.", "A shell's centre is the mean energy of the middle 80% of its filled states, over all its element's atoms, and its marks are the means around their 10% and 90% points. Its count includes its share of the bonds, so a formally empty shell has one too.", "What a shell has below the lowest energy that is counted, as in the 2s bands of N, O and F, is left out, so its count can be short.", "Energies are from the valence-band top, and states are counted down to −12 eV. A shell may have gaps between its marks, so its centre is a mean and needn't be a level. Weight in a distant band can pull a mark far out, and the centre too.", "The shares of the highest filled and the lowest empty state are means over any states that are degenerate with them. Those within 0.3 eV can differ, since a flatter band nearby can outweigh that state.", "The rest of the states lies in shells that aren't named, such as most elements' outer s, or in no orbital, as between the atoms. Most metals' empty p shells aren't projected on, so their neighbours' counts and shares take in part of that weight.", "The remaining notes are on the crystal's structure and ground state.", "r²SCAN puts Cu's and Ag's filled d levels too high, so such a compound's gap is typically 0.8 to 1.5 eV too narrow, and can close."], "structure": {"cell": {"a": 6.1, "b": 13.152, "c": 7.904, "beta": 110.77}, "sites": [["Ag", "4e", 0.0374, 0.0931, 0.4046], ["Ag", "4e", 0.4245, 0.7284, 0.9721], ["Mo", "4e", 0.021, 0.1234, 0.8993], ["Mo", "4e", 0.4728, 0.0058, 0.1996], ["O", "4e", 0.0643, 0.6237, 0.8369], ["O", "4e", 0.1513, 0.0432, 0.1544], ["O", "4e", 0.1699, 0.2373, 0.9694], ["O", "4e", 0.2545, 0.6386, 0.5684], ["O", "4e", 0.3217, 0.0448, 0.9158], ["O", "4e", 0.3908, 0.6224, 0.2265], ["O", "4e", 0.439, 0.0705, 0.6089]], "relaxed_in": "r²SCAN", "starting_structure": "a calculated one from the Materials Project"}, "values": {"filled_shells": {"Ag 4d": {"electrons_per_atom": 9.8, "centre_eV": -1.58, "lower_mark_eV": -3.5, "upper_mark_eV": -0.5}, "Mo 4d": {"electrons_per_atom": 3.4, "centre_eV": -5.07, "lower_mark_eV": -6.6, "upper_mark_eV": -2.2}, "O 2p": {"electrons_per_atom": 4.8, "centre_eV": -3.61, "lower_mark_eV": -6.0, "upper_mark_eV": -1.4}}, "shares_within_0.3_eV_of_the_valence_band_top_percent": {"Ag 4d": 59, "O 2p": 34, "Mo 4d": 4, "the rest": 3}, "shares_within_0.3_eV_of_the_conduction_band_bottom_percent": {"Mo 4d": 59, "O 2p": 28, "Ag 4d": 2, "the rest": 11}, "shares_of_the_highest_filled_state_percent": {"Ag 4d": 58, "O 2p": 38, "Mo 4d": 2, "the rest": 2}, "shares_of_the_lowest_empty_state_percent": {"Mo 4d": 61, "O 2p": 23, "Ag 4d": 1, "the rest": 15}}, "ground_state": {"method": "r²SCAN", "program": "our DFT code", "energy_above_hull_meV_per_atom": 0, "magnetic_order": "none"}, "run_times": {"this_property": ["Our DFT code, r²SCAN single point with density of states (44 atoms, 60 k-points, 400-point k-mesh for the density of states): 5.6 min on 16 vCPUs (AMD EPYC)."]}}